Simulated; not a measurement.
{"material": "amorphous SiO₂/largely crystalline HfO₂ with an oxide layer of 50% Sc and 50% V", "family": "dipole layers between amorphous silica and largely crystalline hafnia", "design": {"dopant": "Sc", "codopant": "V", "share": 50}, "added_cations_1e14_per_cm2": {"Sc": 3.63, "V": 3.63}, "method": "Learned potentials made this structure. NEP89 quenched the two films, and PET-MAD relaxed them, and then, with every mass set to 25 u, melted the middle of the stack at 5000 K, held it at 3200 K for 4.5 ps, cooled it to 1400 K in 9 ps and then to 100 K, and relaxed it. r²SCAN at 500 eV (PAW, Γ point, dipole correction) then relaxed it for up to 12 steps, towards 0.12 eV/Å. Atoms tagged 0 stayed where the potentials put them, and those tagged 2 moved as one body. The undoped stacks' and crystalline oxides' values were calculated beforehand in the DFT code, with the same PAW files. A threshold shift is the vacuum step of a blank, which is the same stack with a layer of HfO₂, less this stack's.", "check_against_measurements": "This method missed its check: for six elements, differences between mean shifts were 0.32 V off, where 0.25 was allowed and predicting no change gives 0.44. That supports a large change's direction, and not its size. The other quantities are unchecked. Measured with Sc alone, in other stacks: −0.05 V for a whole film of its oxide, with fixed charge taken out (Adachi et al., ECS Transactions 11(4), 157, 2007). No measured shift was compared for V.", "limits": "There is no silicon channel, gate metal or fixed charge, and the layer was put at the interface by hand. The potentials have no explicit long-range electrostatics. PET-MAD's energies favour large dipoles more than r²SCAN's do, so it probably exaggerates differences between layers. The slab's free faces can set its gap. The melt's height is fixed by an assumed volume for each oxide, which the added thickness mostly repeats.", "note": "This is one small glass. Its step scatters from glass to glass by 0.6 to 1.2 V, depending on the layer, so only the mean of many is a prediction. A state's shares are as the DFT code divides it among the atoms, and another division would give other shares.", "zero_of_the_shifts": "The blank only adds HfO₂ to HfO₂, which should shift nothing, yet its vacuum step lies 0.26 ± 0.05 V from that of the stack with no layer, for an unknown cause. So the zero of these shifts is unsure by about that much, and those from the blank were mostly more negative than the measured ones. This layer's mean shift is negative from the blank and positive from the stack with no layer, so the calculation doesn't show which way it moves a threshold.", "threshold_shift_of_all_cells_V": {"mean": -0.174, "standard_error": 0.071, "cells": 126, "mean_from_the_stack_with_no_layer": 0.092}, "r2SCAN": {"vacuum_step_hafnia_less_silica_eV": -2.621, "slab_gap_eV": 1.073, "highest_filled_state_shares": {"Si": 0.03, "O": 0.96, "Hf": 0.0, "Sc": 0.01, "V": 0.0}, "lowest_empty_state_shares": {"Si": 0.0, "O": 0.25, "Hf": 0.03, "Sc": 0.0, "V": 0.72}, "threshold_shift_V": 1.38, "largest_force_left_eV_per_angstrom": 0.09, "dopants": {"Sc": {"effective_coordination_number": 4.59, "oxygen_bond_angstrom": 2.085, "share_of_its_oxygens_on_Si": 0.29, "share_of_its_oxygens_on_Hf": 0.57}, "V": {"effective_coordination_number": 3.89, "oxygen_bond_angstrom": 1.74, "share_of_its_oxygens_on_Si": 0.0, "share_of_its_oxygens_on_Hf": 0.82}}, "Si_O_Si_bridges": 43, "oxygens_on_one_Si": 10, "O_O_bonds": 0}, "structure_from_the_learned_potentials": {"cell_angstrom": [10.5, 10.5, 29.0], "elements": "Si Si O O O O Si Si O Si Si Si O O Si O O O O O Si Si Si O Si Si O O Si Si O Si O O O O O Si Si O O O O O O O O O O O Si O Si O O O Si O O O Si O O O O O O O O Si Si O O O O O Hf Hf Hf O O O Hf O O O O O Hf O Hf O Hf O O O O Hf O O Hf O Hf Hf Hf O O Hf Hf O Hf O O O O O Hf O O O O O Hf Hf Hf O Hf O Hf O O O O O O Hf O O O O O Hf O Hf O Sc V O O O Sc V O V Sc O O O V O O O O Sc O O O O", "tags": "111011101000100000101010100111110001000011100110010010100101111001100101112111111212122221212121122212221112112222121112212121122211112222221121111111111111111111111111", "positions_angstrom": [[3.186, 10.217, 12.474], [8.091, 1.094, 9.065], [1.981, 5.71, 9.451], [2.651, 1.291, 7.089], [5.854, 7.28, 11.684], [7.67, 9.352, 12.109], [4.468, 6.691, 10.968], [8.625, 1.405, 5.979], [2.163, 7.382, 14.445], [2.862, 2.906, 7.019], [1.826, 6.92, 8.372], [10.411, 3.842, 5.93], [2.285, 2.462, 16.363], [6.499, 3.457, 7.253], [7.624, 4.631, 7.297], [4.256, 3.054, 6.098], [7.015, 5.874, 6.473], [8.949, 10.359, 5.557], [2.608, 6.358, 17.05], [7.37, 8.236, 5.431], [8.452, 10.296, 13.203], [3.783, 0.12, 7.126], [3.073, 4.537, 9.796], [3.461, 9.398, 6.095], [7.394, 7.859, 11.561], [7.291, 8.768, 8.637], [8.755, 1.414, 7.622], [8.478, 4.597, 13.985], [9.828, 1.818, 11.26], [7.93, 3.839, 10.149], [7.359, 0.384, 14.279], [3.25, 2.749, 15.061], [2.096, 7.242, 5.226], [6.136, 8.044, 7.747], [7.091, 1.838, 5.493], [2.361, 2.91, 13.7], [9.135, 4.276, 6.842], [0.604, 6.722, 5.713], [6.324, 7.329, 6.284], [3.176, 3.6, 8.478], [3.621, 6.501, 19.437], [9.047, 1.168, 12.532], [7.294, 2.404, 9.642], [7.843, 4.937, 8.86], [9.776, 2.42, 5.347], [7.639, 7.941, 9.966], [1.633, 8.36, 9.08], [1.421, 3.504, 6.512], [3.222, 7.095, 7.549], [9.393, 3.33, 10.739], [3.409, 7.758, 6.071], [8.639, 8.682, 7.678], [7.491, 5.27, 12.868], [4.869, 7.239, 5.562], [4.093, 7.874, 9.957], [10.0, 7.893, 5.448], [8.78, 8.806, 6.03], [2.58, 9.696, 11.053], [7.026, 10.352, 8.885], [7.213, 4.443, 11.476], [2.349, 2.455, 12.13], [3.572, 6.547, 12.278], [1.969, 10.179, 13.566], [5.224, 0.85, 6.902], [3.758, 9.966, 8.587], [0.894, 1.888, 11.65], [4.491, 5.303, 10.109], [0.204, 5.249, 5.093], [0.657, 6.54, 7.331], [3.008, 9.027, 9.676], [5.748, 2.313, 6.381], [9.379, 0.82, 10.031], [7.556, 6.233, 16.303], [8.685, 2.597, 19.819], [7.859, 2.598, 23.902], [5.782, 2.651, 19.916], [4.047, 8.159, 17.165], [7.47, 6.185, 18.51], [7.387, 9.464, 18.498], [2.348, 9.194, 16.634], [0.774, 4.552, 18.214], [2.609, 6.103, 23.896], [10.086, 7.907, 19.801], [10.3, 2.601, 23.845], [0.89, 9.758, 20.203], [7.861, 6.097, 23.897], [2.602, 9.602, 23.899], [10.254, 7.854, 21.888], [9.005, 7.85, 23.475], [8.689, 7.854, 18.33], [6.418, 9.598, 22.374], [9.718, 2.733, 16.125], [9.006, 0.847, 23.477], [1.004, 5.921, 20.282], [7.531, 4.345, 22.085], [0.139, 7.409, 15.994], [6.324, 5.969, 20.215], [3.752, 0.849, 23.475], [5.004, 0.848, 21.89], [7.534, 0.846, 22.089], [4.905, 4.616, 19.79], [5.005, 7.847, 21.888], [3.752, 7.851, 23.472], [3.755, 4.35, 23.476], [9.896, 0.96, 19.895], [6.036, 0.754, 18.005], [7.587, 9.317, 16.419], [1.169, 6.103, 22.369], [0.891, 9.123, 14.738], [3.916, 9.375, 18.848], [6.419, 6.097, 22.374], [7.532, 7.85, 22.087], [5.004, 4.349, 21.892], [10.256, 0.849, 21.889], [6.286, 9.759, 20.207], [10.301, 6.102, 23.842], [4.853, 0.578, 19.667], [4.018, 4.135, 15.377], [5.968, 4.564, 18.055], [2.282, 7.854, 22.08], [2.284, 0.853, 22.083], [3.146, 4.192, 18.991], [6.418, 2.595, 22.375], [6.026, 0.732, 15.665], [1.166, 9.603, 22.369], [0.805, 2.638, 20.189], [7.134, 2.771, 18.226], [10.296, 9.603, 23.844], [1.169, 2.602, 22.372], [2.607, 2.602, 23.9], [6.132, 7.81, 18.02], [0.688, 4.976, 15.229], [8.994, 6.093, 19.977], [6.714, 2.662, 16.28], [5.043, 9.598, 23.842], [9.006, 4.347, 23.472], [5.049, 2.598, 23.848], [5.051, 6.102, 23.848], [7.854, 9.599, 23.907], [2.283, 4.352, 22.085], [1.277, 7.73, 18.682], [9.942, 4.324, 19.735], [10.255, 4.348, 21.886], [1.966, 2.806, 18.258], [8.911, 9.699, 19.899], [5.754, 4.849, 15.599], [2.114, 6.099, 18.848], [5.154, 9.346, 16.033], [4.366, 9.306, 13.053], [9.675, 9.358, 13.762], [2.045, 9.929, 18.495], [9.867, 1.243, 16.799], [8.198, 6.678, 12.342], [1.436, 6.418, 15.651], [4.679, 7.427, 13.609], [4.996, 6.852, 15.789], [8.522, 0.896, 17.885], [0.567, 1.118, 18.147], [6.726, 7.896, 15.878], [8.533, 4.392, 18.027], [3.06, 1.277, 19.035], [3.479, 1.285, 12.099], [4.379, 1.549, 15.011], [9.243, 4.754, 15.716], [6.743, 8.007, 14.272], [10.425, 0.054, 15.835], [6.088, 5.427, 13.701], [2.691, 3.655, 11.094]]}, "structure_after_r2SCAN": {"cell_angstrom": [10.5, 10.5, 29.0], "elements": "Si Si O O O O Si Si O Si Si Si O O Si O O O O O Si Si Si O Si Si O O Si Si O Si O O O O O Si Si O O O O O O O O O O O Si O Si O O O Si O O O Si O O O O O O O O Si Si O O O O O Hf Hf Hf O O O Hf O O O O O Hf O Hf O Hf O O O O Hf O O Hf O Hf Hf Hf O O Hf Hf O Hf O O O O O Hf O O O O O Hf Hf Hf O Hf O Hf O O O O O O Hf O O O O O Hf O Hf O Sc V O O O Sc V O V Sc O O O V O O O O Sc O O O O", "tags": "111011101000100000101010100111110001000011100110010010100101111001100101112111111212122221212121122212221112112222121112212121122211112222221121111111111111111111111111", "positions_angstrom": [[2.94, 10.324, 12.414], [8.057, 1.122, 9.055], [1.968, 5.726, 9.455], [2.651, 1.291, 7.089], [5.716, 7.425, 11.649], [7.456, 9.55, 12.028], [4.38, 6.727, 10.93], [8.625, 1.405, 5.979], [1.873, 7.636, 14.261], [2.862, 2.906, 7.019], [1.826, 6.92, 8.372], [10.411, 3.842, 5.93], [2.049, 2.876, 16.289], [6.499, 3.457, 7.253], [7.624, 4.631, 7.297], [4.256, 3.054, 6.098], [7.015, 5.874, 6.473], [8.949, 10.359, 5.557], [2.293, 6.702, 16.886], [7.37, 8.236, 5.431], [8.182, 10.521, 13.133], [3.783, 0.12, 7.126], [3.068, 4.564, 9.762], [3.461, 9.398, 6.095], [7.25, 8.02, 11.55], [7.291, 8.768, 8.637], [8.755, 1.414, 7.622], [8.316, 4.89, 14.061], [9.75, 1.904, 11.23], [7.884, 3.892, 10.157], [7.056, 0.706, 14.11], [3.018, 3.098, 14.982], [2.096, 7.242, 5.226], [6.136, 8.044, 7.747], [7.091, 1.838, 5.493], [2.152, 3.139, 13.617], [9.135, 4.276, 6.842], [0.604, 6.722, 5.713], [6.324, 7.329, 6.284], [3.176, 3.6, 8.478], [3.258, 7.004, 19.189], [8.908, 1.336, 12.5], [7.263, 2.435, 9.664], [7.843, 4.937, 8.86], [9.776, 2.42, 5.347], [7.605, 7.969, 9.985], [1.571, 8.378, 9.03], [1.421, 3.504, 6.512], [3.222, 7.095, 7.549], [9.352, 3.416, 10.724], [3.409, 7.758, 6.071], [8.639, 8.682, 7.678], [7.37, 5.46, 12.856], [4.869, 7.239, 5.562], [3.954, 7.91, 9.962], [10.0, 7.893, 5.448], [8.78, 8.806, 6.03], [2.434, 9.831, 10.958], [7.026, 10.352, 8.885], [7.197, 4.565, 11.488], [2.228, 2.568, 12.097], [3.462, 6.543, 12.222], [1.644, 10.302, 13.423], [5.224, 0.85, 6.902], [3.758, 9.966, 8.587], [0.807, 1.956, 11.61], [4.482, 5.343, 10.08], [0.204, 5.249, 5.093], [0.657, 6.54, 7.331], [2.914, 9.082, 9.637], [5.748, 2.313, 6.381], [9.337, 0.868, 10.035], [7.239, 6.694, 16.212], [8.292, 3.046, 19.651], [7.419, 3.085, 23.716], [5.401, 3.114, 19.763], [3.715, 8.534, 17.017], [7.097, 6.646, 18.37], [7.0, 9.916, 18.376], [1.962, 9.512, 16.455], [0.371, 5.035, 17.992], [2.169, 6.589, 23.71], [9.716, 8.363, 19.62], [9.861, 3.088, 23.659], [0.501, 10.204, 19.996], [7.421, 6.583, 23.711], [2.162, 10.088, 23.714], [9.814, 8.34, 21.702], [8.566, 8.337, 23.289], [8.33, 8.319, 18.171], [5.979, 10.084, 22.189], [9.495, 3.186, 16.057], [8.566, 1.334, 23.291], [0.596, 6.407, 20.09], [7.092, 4.831, 21.9], [-0.24, 7.406, 15.772], [5.905, 6.425, 20.042], [3.313, 1.336, 23.289], [4.565, 1.335, 21.704], [7.094, 1.332, 21.903], [4.521, 5.059, 19.596], [4.565, 8.334, 21.702], [3.313, 8.338, 23.286], [3.315, 4.837, 23.291], [9.505, 1.403, 19.696], [5.697, 1.214, 17.864], [7.19, 9.793, 16.305], [0.729, 6.59, 22.183], [0.585, 9.368, 14.682], [3.553, 9.863, 18.615], [5.979, 6.584, 22.188], [7.093, 8.336, 21.901], [4.565, 4.835, 21.706], [9.816, 1.336, 21.703], [5.865, 10.226, 20.048], [9.862, 6.589, 23.656], [4.462, 1.062, 19.49], [3.786, 4.495, 15.251], [5.613, 4.983, 17.88], [1.843, 8.34, 21.895], [1.844, 1.339, 21.898], [2.703, 4.673, 18.928], [5.978, 3.082, 22.189], [5.774, 1.066, 15.545], [0.726, 10.089, 22.184], [0.387, 3.119, 20.003], [6.792, 3.201, 18.079], [9.857, 10.089, 23.659], [0.73, 3.088, 22.186], [2.168, 3.088, 23.715], [5.773, 8.25, 17.91], [0.597, 5.122, 15.004], [8.591, 6.556, 19.825], [6.43, 3.066, 16.127], [4.604, 10.084, 23.657], [8.566, 4.833, 23.287], [4.61, 3.084, 23.663], [4.612, 6.588, 23.662], [7.414, 10.085, 23.722], [1.844, 4.838, 21.9], [0.893, 8.162, 18.453], [9.546, 4.794, 19.548], [9.816, 4.834, 21.701], [1.578, 3.262, 18.124], [8.512, 10.153, 19.77], [5.573, 5.102, 15.521], [1.736, 6.564, 18.648], [4.81, 9.725, 15.907], [4.078, 9.404, 13.045], [9.313, 9.557, 13.816], [1.683, 10.383, 18.284], [9.536, 1.649, 16.602], [8.052, 6.888, 12.39], [1.211, 6.598, 15.422], [4.466, 7.547, 13.523], [4.718, 7.21, 15.692], [8.196, 1.323, 17.728], [0.218, 1.536, 17.973], [6.377, 8.297, 15.768], [8.179, 4.849, 17.874], [2.661, 1.741, 18.922], [3.332, 1.383, 12.153], [4.114, 1.882, 14.976], [9.131, 5.307, 15.706], [6.463, 8.345, 14.17], [10.201, 0.488, 15.651], [5.936, 5.637, 13.635], [2.656, 3.712, 11.057]]}, "run_times": ["melt and quench of 2 cells with the learned potential PET-MAD, 64 runs (168 atoms): 1,994 to 5,073 s each on 4 vCPUs (AMD EPYC, Intel Xeon).", "r²SCAN relaxation, 128 runs (168 atoms): 128 to 999 s each on 16 vCPUs (AMD EPYC, Intel Xeon).", "HSE06 single point, 4 runs (168 atoms): 721 to 1,553 s each on 16 vCPUs (AMD EPYC, Intel Xeon)."]}